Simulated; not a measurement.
{"formula": "Zn3Al2", "space_group": "R-3m", "property": "orbital make-up of the electronic states", "method": {"name": "r²SCAN, with Löwdin's projections of the states", "program": "our DFT code", "known_error": "In our tests on 61 crystals, our DFT code and VASP agreed within 0.05 eV on a centre and 1 point on a share nine times in ten, but another choice of orbitals often changes a share by 10 to 60% of itself, and typically moves a centre by 0.1 eV, or by 0.3 for an early metal's d and 0.7 for a metal's p."}, "notes": ["Our DFT code projects the states on free atoms' orbitals, made orthogonal by Löwdin's method, and our own script averages over energy, so counts and shares are approximate.", "A shell's centre is the mean energy of the middle 80% of its filled states, over all its element's atoms, and its marks are the means around their 10% and 90% points. Its count includes its share of the bonds, so a formally empty shell has one too.", "In our tests against measurement (in arXiv:1505.05245 and arXiv:2007.11150), r²SCAN put the d states of Zn and Cd 1.6 to 3.2 eV too high.", "Energies are from the Fermi level, and states are counted down to −17 eV. A shell may have gaps between its marks, so its centre is a mean and needn't be a level. Weight in a distant band can pull a mark far out, and the centre too.", "Densities of states are of both spins, and are converged to about 5%, except beside narrow peaks and in dips. Those at the Fermi level are averaged over about 0.1 eV, so beside a steep edge they take in its tail."], "caution": "Some of these results are doubtful; see the notes after them.", "values": {"filled_shells": {"Zn 3d": {"electrons_per_atom": 10.0, "centre_eV": -7.96, "lower_mark_eV": -8.5, "upper_mark_eV": -7.5}, "Al 3p": {"electrons_per_atom": 2.7, "centre_eV": -4.56, "lower_mark_eV": -9.0, "upper_mark_eV": -1.0}}, "states_at_the_fermi_level_per_eV_per_atom": 0.26, "mean_states_per_eV_per_atom_in_ranges_from_the_fermi_level": {"−1.5 to 0 eV": 0.29, "−0.3 to 0 eV": 0.27, "0 to 0.3 eV": 0.26, "0 to 1.5 eV": 0.31}, "shares_at_the_fermi_level_percent": {"Al 3p": 34, "Zn 3d": 2, "the rest": 64}, "states_at_the_fermi_level_per_eV_per_atom_of_its_element": {"Zn 3d": 0.009, "Al 3p": 0.22}}, "structure": {"cell": {"a": 2.852, "c": 32.15}, "sites": [["Zn", "3a", 0, 0, 0], ["Zn", "6c", 0, 0, 0.199], ["Al", "6c", 0, 0, 0.4003]], "relaxed_in": "r²SCAN", "starting_structure": "a calculated one from the Alexandria database"}, "ground_state": {"method": "r²SCAN", "program": "our DFT code", "energy_above_hull_meV_per_atom": 28, "magnetic_order": "none"}, "notes_on_the_results": {"notes": ["Within 1.5 eV of the Fermi level the density of states, per eV and atom and averaged over about 0.1 eV, is highest (0.36) at +1.20 eV. Within 1.5 eV of the Fermi level it is lowest (0.25) at +0.35 eV.", "The rest of the states lies in shells that aren't named, such as most elements' outer s, or in no orbital, as between the atoms. At the Fermi level it is so large that the named shells are a poor description. Most metals' empty p shells aren't projected on, so their neighbours' counts and shares take in part of that weight."]}, "run_times": {"this_property": ["Our DFT code, r²SCAN single point with density of states (5 atoms, 14×14×14 k-mesh, 26×26×26 k-mesh for the density of states): 21 s on 16 vCPUs (AMD EPYC)."]}}